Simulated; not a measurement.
{"material": "Hf₃Rh₅ on 4H-SiC(0001)", "family": "contacts to silicon carbide", "design": {"semiconductor": "4H-SiC", "face": "(0001)", "contact": "Hf3Rh5"}, "name": "Hf₃Rh₅ on 4H-SiC(0001)", "semiconductor": "4H-SiC", "semiconductor_face": "(0001)", "contact": "Hf3Rh5", "contact_structure": "relaxed from COD 1523697", "contact_space_group": "Pbam", "spin": "none, so any magnetic order is left out", "terminating_element": null, "segregated_element": null, "method": "Periodic cells of alternating semiconductor and contact, each with two interfaces and its own orientation of the contact, which takes the strain. The learned potential PET-MAD chose each cell's endings and arrangement. Our DFT code then relaxed all but the semiconductor's middle in r²SCAN (PAW, 480 eV). A barrier joins r²SCAN's Fermi level to the bulk's HSE06 band edges through the electrostatic potential in that middle, with spin–orbit coupling in the valence edge. It is the named face's, and the interface energy is the mean of that face's and the opposite one's. The interface energy is against the bulk semiconductor and the strained contact, whose strain energy is the learned potential's, at the chemical potentials given, which are in the middle of any range that is left free, and against the pure element for any added atoms. That with no reservoir has each cell at the potentials that favour it least, of those that the two crystals allow. A relaxation has settled once its forces are under 0.12 eV/Å and the next step promises under 0.03 eV, or once they are under 0.35 eV/Å and two steps have gained under 0.03 eV.", "check_against_measurements": {"summary": "This method failed its comparison with measurements on such contacts. Against 8 published barriers of cleanly laid or reacted contacts on bare 6H-SiC, it was 0.39 eV off (root mean square), and 0.18 eV too high on average. Seven more, on oxygen-covered 3C-SiC, were 0.71 eV too low. Over all 15, the difference between two contacts was 0.51 eV off, which is worse than the 0.41 eV of predicting none, and had the right sign in only 12 of 23 pairs that differ by 0.2 eV or more. Most compounds, and interface energies, are unchecked. The calculated gaps are 0.11 to 0.14 eV under the measured ones in Hara's thesis (Kyoto University). So these values are this method's, and aren't known to be a real contact's.", "properties": {}}, "notes": ["with one cell, the barrier is that of the arrangement found, and another search could give a different one", "on this polar face the barrier is rough, as the potential's slope in the semiconductor's middle is followed in a straight line to the face", "every interface is clean and at 0 K; the search lets the outer 3 to 4 Å of each crystal mix, which for a reactive metal can take up most or all of the contact, as that may be only 11 Å thick", "the search is short and can miss the lowest arrangement, and the barriers have no image lowering or band bending", "the k-mesh is shifted to leave out the zone's centre, so states at a band's very edge aren't sampled; a negative barrier means that the Fermi level lies in the band, and its size is rough", "VASP supplied the band edges' small steps from the k-mesh to the true extrema, and the spin–orbit shift", "the search could add or remove outer atoms, so the element that meets the contact needn't be the one that usually ends this face"], "electron_barrier_eV": 1.49, "hole_barrier_eV": 1.64, "hse06_band_gap_eV": 3.14, "interface_energy_J_per_m2": 1.35, "interface_energy_with_no_reservoir_J_per_m2": 2.15, "values_are": "means over the cells", "cells_without_a_result": 0, "barrier_standard_error_eV": 0.27, "barrier_standard_error_is": "from the 0.27 eV by which such a contact's cells usually scatter", "chemical_potentials_against_the_elements_eV": {"Si": -0.36, "C": -0.36, "Hf": -1.26, "Rh": -0.76}, "cells": [{"contact_face": "(010)", "contact_strains_percent": [-3.9, -4.5], "area_angstrom2": 65.5, "formula": "C64Hf21Rh39Si74", "electron_barrier_eV": 1.49, "hole_barrier_eV": 1.64, "interface_energy_J_per_m2": 1.35, "rough_electron_barrier_at_the_opposite_face_eV": 1.49, "k_mesh": [6, 2, 1], "largest_force_eV_per_angstrom": 0.04, "relaxation_settled": true, "thickest_mixed_layer_angstrom": 0.1, "contact_atoms": 60, "contact_atoms_over_3.6_angstrom_from_the_semiconductors": 36, "structure_from_the_learned_potential": {"lattice_angstrom": [[0.0, 5.327, 0.0], [-12.303, 0.0, 0.0], [4.437, -1.208, 37.038]], "species": ["Rh", "Rh", "Rh", "Hf", "Hf", "Hf", "Rh", "Rh", "Hf", "Hf", "Hf", "Rh", "Rh", "Rh", "Rh", "Rh", "Rh", "Rh", "Si", "Si", "Si", "Si", "Si", "Si", "Si", "Si", "C", "C", "C", "C", "C", "C", "C", "C", "Si", "Si", "Si", "Si", "Si", "Si", "Si", "Si", "C", "C", "C", "C", "C", "C", "C", "C", "Si", "Si", "Si", "Si", "Si", "Si", "Si", "Si", "C", "C", "C", "C", "C", "C", "C", "C", "Si", "Si", "Si", "Si", "Si", "Si", "Si", "Si", "C", "C", "C", "C", "C", "C", "C", "C", "Si", "Si", "Si", "Si", "Si", "Si", "Si", "Si", "C", "C", "C", "C", "C", "C", "C", "C", "Si", "Si", "Si", "Si", "Si", "Si", "Si", "Si", "C", "C", "C", "C", "C", "C", "C", "C", "Si", "Si", "Si", "Si", "Si", "Si", "Si", "Si", "C", "C", "C", "C", "C", "C", "C", "C", "Si", "Si", "Si", "Si", "Si", "Si", "Si", "Si", "C", "C", "C", "C", "C", "C", "C", "C", "Si", "Si", "Si", "Si", "Si", "Si", "Si", "Si", "Rh", "Si", "Si", "Rh", "Rh", "Hf", "Hf", "Hf", "Rh", "Rh", "Rh", "Rh", "Rh", "Rh", "Hf", "Hf", "Hf", "Rh", "Rh", "Rh", "Hf", "Hf", "Hf", "Rh", "Rh", "Rh", "Rh", "Rh", "Rh", "Hf", "Hf", "Hf", "Rh", "Rh", "Rh", "Rh", "Rh", "Rh", "Hf", "Hf", "Hf", "Rh", "Rh", "Rh"], "cartesian_positions_angstrom": [[-3.339, 0.667, -14.308], [-7.496, 0.58, -14.286], [-11.632, 0.685, -14.154], [-7.506, 3.228, -14.318], [-3.053, 3.416, -13.718], [-11.914, 3.427, -13.623], [-5.452, 4.24, -13.086], [-9.462, 4.181, -12.903], [-5.43, 1.466, -12.797], [-9.465, 1.431, -12.642], [-1.414, 0.836, -12.596], [-1.46, 3.275, -11.468], [-7.441, 0.439, -11.273], [-3.497, 0.04, -11.266], [-11.698, 5.277, -11.251], [-7.052, 3.127, -11.126], [-11.062, 2.648, -11.075], [-4.175, 2.784, -11.049], [-8.991, 2.004, -9.928], [-5.16, 4.51, -9.83], [-1.504, 4.845, -9.792], [-5.899, 1.607, -9.795], [-2.691, 1.708, -9.732], [-0.249, 1.657, -9.716], [-10.436, 4.334, -9.619], [-8.133, 4.428, -9.572], [-9.186, 1.785, -7.951], [-4.69, 4.432, -7.936], [-1.546, 4.471, -7.91], [-6.123, 1.762, -7.902], [-3.04, 1.765, -7.867], [-12.306, 1.77, -7.844], [-10.772, 4.417, -7.793], [-7.713, 4.439, -7.773], [-3.105, 3.562, -7.326], [-10.74, 0.897, -7.278], [-4.601, 0.874, -7.269], [-0.022, 3.554, -7.25], [-7.674, 0.898, -7.248], [-6.169, 3.534, -7.24], [-1.528, 0.889, -7.189], [-9.235, 3.527, -7.178], [-12.318, 3.555, -5.354], [-1.534, 0.886, -5.322], [-9.231, 3.539, -5.312], [-10.752, 0.896, -5.368], [-6.151, 3.542, -5.348], [-7.685, 0.896, -5.352], [-3.084, 3.558, -5.396], [-4.608, 0.883, -5.368], [-10.773, 4.443, -4.725], [-12.296, 1.779, -4.722], [-7.686, 4.439, -4.72], [-9.223, 1.77, -4.71], [-4.613, 4.437, -4.732], [-6.145, 1.772, -4.722], [-1.55, 4.435, -4.723], [-3.079, 1.782, -4.731], [-10.765, 4.44, -2.836], [-12.303, 1.776, -2.836], [-7.69, 4.44, -2.836], [-9.227, 1.776, -2.836], [-4.614, 4.44, -2.836], [-6.152, 1.776, -2.836], [-1.538, 4.44, -2.836], [-3.076, 1.776, -2.836], [-9.227, 5.327, -2.205], [-10.765, 2.664, -2.205], [-6.152, 5.327, -2.205], [-7.69, 2.664, -2.205], [-3.076, 5.327, -2.205], [-4.614, 2.664, -2.205], [0.0, 0.0, -2.205], [-1.538, 2.664, -2.205], [-9.227, 5.327, -0.312], [-10.765, 2.664, -0.312], [-6.152, 5.327, -0.312], [-7.69, 2.664, -0.312], [-3.076, 5.327, -0.312], [-4.614, 2.664, -0.312], [0.0, 0.0, -0.312], [-1.538, 2.664, -0.312], [-10.765, 4.44, 0.312], [-12.303, 1.776, 0.312], [-7.69, 4.44, 0.312], [-9.227, 1.776, 0.312], [-4.614, 4.44, 0.312], [-6.152, 1.776, 0.312], [-1.538, 4.44, 0.312], [-3.076, 1.776, 0.312], [-10.765, 4.44, 2.199], [-12.303, 1.776, 2.199], [-7.69, 4.44, 2.199], [-9.227, 1.776, 2.199], [-4.614, 4.44, 2.199], [-6.152, 1.776, 2.199], [-1.538, 4.44, 2.199], [-3.076, 1.776, 2.199], [-12.303, 3.552, 2.83], [-1.538, 0.888, 2.83], [-9.227, 3.552, 2.83], [-10.765, 0.888, 2.83], [-6.152, 3.552, 2.83], [-7.69, 0.888, 2.83], [-3.076, 3.552, 2.83], [-4.614, 0.888, 2.83], [-12.3, 3.555, 4.734], [-1.532, 0.888, 4.717], [-9.227, 3.556, 4.738], [-10.761, 0.887, 4.725], [-6.154, 3.553, 4.732], [-7.694, 0.888, 4.721], [-3.075, 3.552, 4.734], [-4.615, 0.886, 4.715], [-10.764, 4.446, 5.366], [-12.296, 1.772, 5.342], [-7.689, 4.449, 5.36], [-9.228, 1.776, 5.352], [-4.616, 4.446, 5.353], [-6.155, 1.767, 5.335], [-1.536, 4.448, 5.352], [-3.074, 1.763, 5.332], [-3.075, 1.744, 7.211], [-6.155, 1.763, 7.213], [-12.293, 1.772, 7.227], [-1.534, 4.45, 7.249], [-9.226, 1.783, 7.245], [-4.623, 4.449, 7.251], [-7.689, 4.459, 7.263], [-10.765, 4.456, 7.278], [-4.614, 2.652, 7.797], [-1.54, 2.655, 7.799], [-7.673, 2.671, 7.835], [-10.767, 2.668, 7.869], [-3.08, 5.301, 7.905], [-9.223, 0.02, 7.908], [-0.006, 0.017, 7.912], [-6.154, 5.34, 7.92], [-4.606, 2.624, 9.631], [-1.553, 2.635, 9.635], [-7.645, 2.672, 9.698], [-10.772, 2.675, 9.763], [-9.225, 0.042, 9.857], [-0.016, 0.03, 9.867], [-3.086, 5.253, 9.877], [-6.166, 5.338, 9.89], [-3.082, 1.766, 10.298], [-10.768, 4.453, 10.428], [-9.181, 1.875, 10.404], [-0.057, 1.872, 10.437], [-6.104, 1.862, 10.449], [-1.51, 4.316, 10.464], [-4.665, 4.304, 10.464], [-7.713, 4.386, 10.476], [-8.31, 2.975, 12.443], [-3.135, 2.563, 12.515], [-10.598, 3.33, 12.604], [-5.452, 3.142, 12.593], [-0.746, 3.133, 12.623], [-9.11, 0.352, 13.064], [-5.094, 0.456, 13.18], [-1.042, 0.459, 13.201], [-11.28, 1.776, 14.286], [-3.049, 4.272, 14.242], [-7.068, 1.708, 14.394], [-7.084, 4.423, 14.372], [-11.306, 4.516, 14.457], [-3.022, 1.553, 14.567], [-9.174, 3.074, 15.335], [-5.07, 3.019, 15.55], [-0.994, 3.02, 15.582], [-9.207, 0.492, 15.775], [-5.072, 0.398, 15.923], [-1.009, 0.404, 15.976], [-3.054, 4.766, 17.257], [-7.177, 4.803, 17.159], [-11.189, 4.781, 17.218], [-3.056, 2.11, 17.293], [-7.156, 2.135, 17.164], [-11.209, 2.125, 17.148], [-0.966, 3.809, 18.444], [-5.135, 3.811, 18.464], [-9.169, 3.783, 18.432], [-0.96, 1.241, 18.895], [-5.125, 1.231, 18.923], [-9.182, 1.223, 18.862], [-3.047, 5.284, 19.981], [-7.154, 5.196, 19.995], [-11.217, 5.212, 19.965], [-3.068, 2.63, 20.134], [-7.169, 2.514, 20.081], [-11.196, 2.53, 20.102], [-0.925, 3.854, 21.189], [-5.207, 3.855, 21.258], [-9.16, 3.836, 21.175], [-0.832, 1.169, 21.641], [-5.314, 1.168, 21.723], [-9.162, 1.136, 21.611]]}, "structure_relaxed_in_r2scan": {"lattice_angstrom": [[0.0, 5.327, 0.0], [-12.303, 0.0, 0.0], [4.454, -1.176, 37.033]], "species": ["Rh", "Rh", "Rh", "Hf", "Hf", "Hf", "Rh", "Rh", "Hf", "Hf", "Hf", "Rh", "Rh", "Rh", "Rh", "Rh", "Rh", "Rh", "Si", "Si", "Si", "Si", "Si", "Si", "Si", "Si", "C", "C", "C", "C", "C", "C", "C", "C", "Si", "Si", "Si", "Si", "Si", "Si", "Si", "Si", "C", "C", "C", "C", "C", "C", "C", "C", "Si", "Si", "Si", "Si", "Si", "Si", "Si", "Si", "C", "C", "C", "C", "C", "C", "C", "C", "Si", "Si", "Si", "Si", "Si", "Si", "Si", "Si", "C", "C", "C", "C", "C", "C", "C", "C", "Si", "Si", "Si", "Si", "Si", "Si", "Si", "Si", "C", "C", "C", "C", "C", "C", "C", "C", "Si", "Si", "Si", "Si", "Si", "Si", "Si", "Si", "C", "C", "C", "C", "C", "C", "C", "C", "Si", "Si", "Si", "Si", "Si", "Si", "Si", "Si", "C", "C", "C", "C", "C", "C", "C", "C", "Si", "Si", "Si", "Si", "Si", "Si", "Si", "Si", "C", "C", "C", "C", "C", "C", "C", "C", "Si", "Si", "Si", "Si", "Si", "Si", "Si", "Si", "Rh", "Si", "Si", "Rh", "Rh", "Hf", "Hf", "Hf", "Rh", "Rh", "Rh", "Rh", "Rh", "Rh", "Hf", "Hf", "Hf", "Rh", "Rh", "Rh", "Hf", "Hf", "Hf", "Rh", "Rh", "Rh", "Rh", "Rh", "Rh", "Hf", "Hf", "Hf", "Rh", "Rh", "Rh", "Rh", "Rh", "Rh", "Hf", "Hf", "Hf", "Rh", "Rh", "Rh"], "cartesian_positions_angstrom": [[-3.325, 0.649, -14.298], [-7.483, 0.542, -14.28], [-11.635, 0.674, -14.176], [-7.493, 3.15, -14.359], [-3.031, 3.416, -13.69], [-11.921, 3.457, -13.604], [-5.422, 4.189, -13.093], [-9.433, 4.177, -12.901], [-5.433, 1.411, -12.784], [-9.494, 1.44, -12.657], [-1.388, 0.827, -12.613], [-1.456, 3.265, -11.423], [-7.546, 0.482, -11.237], [-3.513, 0.018, -11.306], [-11.667, 5.294, -11.247], [-7.005, 3.162, -11.132], [-11.075, 2.644, -11.08], [-4.173, 2.752, -11.041], [-8.992, 2.065, -9.914], [-5.147, 4.504, -9.838], [-1.497, 4.839, -9.784], [-5.95, 1.587, -9.79], [-2.701, 1.67, -9.74], [-0.264, 1.659, -9.727], [-10.405, 4.312, -9.629], [-8.097, 4.398, -9.553], [-9.185, 1.792, -7.945], [-4.685, 4.436, -7.94], [-1.544, 4.478, -7.906], [-6.129, 1.765, -7.898], [-3.042, 1.764, -7.871], [-12.313, 1.776, -7.855], [-10.769, 4.425, -7.806], [-7.71, 4.444, -7.753], [-3.102, 3.561, -7.329], [-10.74, 0.904, -7.287], [-4.606, 0.878, -7.266], [-0.02, 3.559, -7.257], [-7.678, 0.9, -7.24], [-6.164, 3.54, -7.235], [-1.529, 0.895, -7.186], [-9.235, 3.536, -7.171], [-12.317, 3.555, -5.355], [-1.535, 0.888, -5.318], [-9.234, 3.541, -5.306], [-10.754, 0.898, -5.369], [-6.149, 3.543, -5.343], [-7.685, 0.899, -5.344], [-3.083, 3.558, -5.394], [-4.608, 0.884, -5.363], [-10.775, 4.445, -4.727], [-12.296, 1.781, -4.725], [-7.687, 4.441, -4.722], [-9.226, 1.771, -4.711], [-4.611, 4.438, -4.733], [-6.146, 1.774, -4.722], [-1.548, 4.436, -4.726], [-3.078, 1.783, -4.732], [-10.765, 4.44, -2.836], [-12.303, 1.776, -2.836], [-7.69, 4.44, -2.836], [-9.227, 1.776, -2.836], [-4.614, 4.44, -2.836], [-6.152, 1.776, -2.836], [-1.538, 4.44, -2.836], [-3.076, 1.776, -2.836], [-9.227, 5.327, -2.205], [-10.765, 2.664, -2.205], [-6.152, 5.327, -2.205], [-7.69, 2.664, -2.205], [-3.076, 5.327, -2.205], [-4.614, 2.664, -2.205], [0.0, 0.0, -2.205], [-1.538, 2.664, -2.205], [-9.227, 5.327, -0.312], [-10.765, 2.664, -0.312], [-6.152, 5.327, -0.312], [-7.69, 2.664, -0.312], [-3.076, 5.327, -0.312], [-4.614, 2.664, -0.312], [0.0, 0.0, -0.312], [-1.538, 2.664, -0.312], [-10.765, 4.44, 0.312], [-12.303, 1.776, 0.312], [-7.69, 4.44, 0.312], [-9.227, 1.776, 0.312], [-4.614, 4.44, 0.312], [-6.152, 1.776, 0.312], [-1.538, 4.44, 0.312], [-3.076, 1.776, 0.312], [-10.765, 4.44, 2.199], [-12.303, 1.776, 2.199], [-7.69, 4.44, 2.199], [-9.227, 1.776, 2.199], [-4.614, 4.44, 2.199], [-6.152, 1.776, 2.199], [-1.538, 4.44, 2.199], [-3.076, 1.776, 2.199], [-12.303, 3.552, 2.83], [-1.538, 0.888, 2.83], [-9.227, 3.552, 2.83], [-10.765, 0.888, 2.83], [-6.152, 3.552, 2.83], [-7.69, 0.888, 2.83], [-3.076, 3.552, 2.83], [-4.614, 0.888, 2.83], [-12.304, 3.556, 4.733], [-1.535, 0.89, 4.714], [-9.232, 3.556, 4.737], [-10.765, 0.888, 4.723], [-6.158, 3.557, 4.731], [-7.698, 0.89, 4.719], [-3.079, 3.555, 4.733], [-4.618, 0.89, 4.71], [-10.769, 4.449, 5.366], [-12.299, 1.774, 5.343], [-7.694, 4.451, 5.36], [-9.233, 1.777, 5.354], [-4.621, 4.453, 5.351], [-6.16, 1.77, 5.333], [-1.54, 4.452, 5.352], [-3.077, 1.765, 5.332], [-3.078, 1.755, 7.207], [-6.163, 1.769, 7.207], [-12.3, 1.776, 7.224], [-1.542, 4.458, 7.246], [-9.234, 1.786, 7.246], [-4.63, 4.459, 7.246], [-7.699, 4.462, 7.262], [-10.772, 4.458, 7.276], [-4.623, 2.661, 7.789], [-1.543, 2.666, 7.804], [-7.681, 2.674, 7.841], [-10.776, 2.671, 7.877], [-3.087, 5.312, 7.904], [-9.232, 0.025, 7.911], [-0.013, 0.023, 7.908], [-6.166, 5.347, 7.918], [-4.614, 2.638, 9.612], [-1.56, 2.653, 9.64], [-7.658, 2.676, 9.702], [-10.786, 2.682, 9.768], [-9.239, 0.049, 9.854], [-0.028, 0.038, 9.857], [-3.099, 5.277, 9.89], [-6.187, 5.348, 9.89], [-3.095, 1.798, 10.283], [-10.782, 4.468, 10.423], [-9.194, 1.88, 10.42], [-0.075, 1.871, 10.45], [-6.108, 1.872, 10.441], [-1.52, 4.341, 10.468], [-4.686, 4.317, 10.452], [-7.738, 4.39, 10.489], [-8.389, 2.955, 12.493], [-3.207, 2.584, 12.483], [-10.674, 3.342, 12.59], [-5.504, 3.111, 12.552], [-0.79, 3.061, 12.67], [-9.131, 0.32, 13.11], [-5.056, 0.42, 13.194], [-0.987, 0.382, 13.2], [-11.261, 1.722, 14.309], [-3.013, 4.267, 14.275], [-7.054, 1.67, 14.376], [-7.056, 4.388, 14.381], [-11.29, 4.46, 14.515], [-2.961, 1.56, 14.511], [-9.15, 3.05, 15.354], [-5.028, 2.98, 15.541], [-0.98, 2.99, 15.601], [-9.187, 0.47, 15.856], [-5.014, 0.373, 15.931], [-0.988, 0.378, 16.008], [-3.03, 4.727, 17.293], [-7.122, 4.78, 17.149], [-11.179, 4.752, 17.251], [-3.028, 2.082, 17.302], [-7.109, 2.112, 17.138], [-11.194, 2.106, 17.153], [-0.937, 3.784, 18.464], [-5.117, 3.795, 18.475], [-9.125, 3.788, 18.399], [-0.935, 1.223, 18.898], [-5.109, 1.221, 18.914], [-9.145, 1.22, 18.846], [-3.027, 5.297, 19.967], [-7.123, 5.198, 19.984], [-11.189, 5.213, 19.946], [-3.041, 2.641, 20.144], [-7.154, 2.516, 20.079], [-11.159, 2.529, 20.092], [-0.893, 3.85, 21.204], [-5.183, 3.855, 21.27], [-9.14, 3.827, 21.15], [-0.782, 1.162, 21.626], [-5.305, 1.179, 21.708], [-9.147, 1.139, 21.609]]}}], "notes_on_the_results": {"notes": ["the search could add or remove atoms at the chemical potentials given, as if from a reservoir, and the interface energy includes what that gained; had the two crystals been their only source, with pure elements left over, the same cells would give 2.15 J/m², or less if those elements reacted in turn"]}, "run_times": ["structure search with the learned potential PET-MAD (198 atoms): 1,222 s on 16 vCPUs (AMD EPYC).", "r²SCAN relaxation in our DFT code (198 atoms): 377 s on 16 vCPUs (AMD EPYC).", "r²SCAN single point in our DFT code (198 atoms): 1,219 s on 16 vCPUs (Intel Xeon)."]}